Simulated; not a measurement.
{"formula": "C12H16BN6NaS3", "space_group": "P-1", "property": "effective masses", "method": {"name": "r²SCAN+rVV10 without spin–orbit coupling or phonons, as the bare bands' conductivity masses, averaged over each edge's carriers at 300 K", "program": "The DFT code and BoltzTraP2 26.3.1"}, "notes": ["A carrier's mass is the harmonic mean over directions.", "The distance to the next band is the least at one k-point, among the states within 0.1 eV of the edge.", "Values are capped at 50 mₑ. A heavier mass is only rough, and the interpolation's noise can make it far too light.", "Coordinates of k are in the reciprocal axes of the conventional cell.", "The remaining notes are on the crystal's structure and ground state.", "The gap in r²SCAN+rVV10 is typically 20 to 30% too narrow, by our tests."], "caution": "Some of these results are doubtful; see the notes after them.", "values": {"electron_mass_mₑ": 4.5, "electron_masses_by_direction_mₑ": {"at 10° from [110]": 2.9, "at 15° from [1−1−1]": 5.8, "at 9° from [1−11]": 6.7}, "electron_density_of_states_mass_mₑ": 5.2, "effective_density_of_conduction_states_at_300_K_per_cm3": 2.9e+20, "conduction_bottom_at": "near k = (−0.11, 0.02, 0.13)", "distance_to_the_next_conduction_band_eV": 0.0, "hole_mass_mₑ": 3.9, "hole_masses_by_direction_mₑ": {"along b": 1.3, "at 5° from [10−1]": "over 50", "at 31° from the normal to the bc plane": "over 50"}, "hole_density_of_states_mass_mₑ": 7.9, "effective_density_of_valence_states_at_300_K_per_cm3": 5.6e+20, "valence_top_at": "near k = (−0.11, 0.02, 0.13)", "distance_to_the_next_valence_band_eV": 0.18}, "structure": {"cell": {"a": 7.905, "b": 9.962, "c": 11.287, "alpha": 78.68, "beta": 83.16, "gamma": 71.61}, "sites": [["Na", "2i", 0.1955, 0.0464, 0.0447], ["B", "2i", 0.2604, 0.8724, 0.7863], ["C", "2i", 0.0389, 0.8016, 0.6769], ["C", "2i", 0.0986, 0.27, 0.4787], ["C", "2i", 0.1499, 0.8417, 0.4847], ["C", "2i", 0.19, 0.1442, 0.7704], ["C", "2i", 0.2053, 0.397, 0.7269], ["C", "2i", 0.2357, 0.5086, 0.0044], ["C", "2i", 0.2415, 0.8848, 0.5564], ["C", "2i", 0.3756, 0.4722, 0.2008], ["C", "2i", 0.4512, 0.1762, 0.693], ["C", "2i", 0.4708, 0.0335, 0.7114], ["C", "2i", 0.4775, 0.2953, 0.0911], ["C", "2i", 0.4952, 0.6345, 0.7385], ["N", "2i", 0.0265, 0.7889, 0.5601], ["N", "2i", 0.174, 0.8598, 0.6748], ["N", "2i", 0.2775, 0.2439, 0.7288], ["N", "2i", 0.309, 0.0144, 0.7585], ["N", "2i", 0.3611, 0.4285, 0.0953], ["N", "2i", 0.4313, 0.7437, 0.8065], ["H", "2i", 0.0386, 0.3174, 0.5586], ["H", "2i", 0.0738, 0.4199, 0.7741], ["H", "2i", 0.1275, 0.35, 0.405], ["H", "2i", 0.1516, 0.4448, -0.0078], ["H", "2i", 0.1599, 0.8711, 0.8746], ["H", "2i", 0.154, 0.8476, 0.3879], ["H", "2i", 0.1543, 0.6079, 0.0343], ["H", "2i", 0.1939, 0.454, 0.6336], ["H", "2i", 0.224, 0.1867, 0.5015], ["H", "2i", 0.2938, 0.4319, 0.7725], ["H", "2i", 0.3072, 0.5334, 0.9186], ["H", "2i", 0.2931, 0.5749, 0.2212], ["H", "2i", 0.3507, 0.9299, 0.5332], ["H", "2i", 0.4122, 0.0568, 0.2987], ["H", "2i", 0.4421, 0.641, 0.6534], ["H", "2i", 0.4553, 0.7643, 0.3387], ["S", "2i", 0.0254, 0.8222, 0.1713], ["S", "2i", 0.093, 0.2477, 0.2048], ["S", "2i", 0.4964, 0.1999, 0.9785]], "relaxed_in": "r²SCAN+rVV10", "starting_structure": "a measured one from the Crystallography Open Database"}, "ground_state": {"method": "r²SCAN+rVV10", "program": "dft", "energy_above_hull_meV_per_atom": 186, "magnetic_order": "none"}, "notes_on_the_results": {"notes": ["Holes, whose edge lies at a point near k = (−0.11, 0.02, 0.13): 1.30 mₑ along b, 570 at 5° from [10−1] and 3100 at 31° from the normal to the bc plane, with a harmonic mean of 3.89. Their density-of-states mass, with all bands and valleys, is 7.92 mₑ. At the edge's own wavevector, the next band lies 0.36 eV lower. Among the states within 0.1 eV of the edge, that vertical distance falls to about 0.18 eV."], "on_the_method": {"known_error": "We have no test on bands as narrow as its electrons' and holes', whose masses depend strongly on the functional, and whose real carriers often hop as small polarons."}}, "run_times": {"this_property": ["r²SCAN+rVV10 single point with band energies, 6 runs (78 atoms, 12 k-points): from 12 s (bands at 2 k-points) to 98 s (bands at 320 k-points) on 16 vCPUs (AMD EPYC), summing to 6.2 min.", "BoltzTraP2, band interpolation and Boltzmann transport (78 atoms, 11 bands, 555 irreducible k-points): 4 s on 4 vCPUs (AMD EPYC).", "Together these used 1.7 vCPU-hours."]}}